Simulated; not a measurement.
{"material": "amorphous Si₇₂Y₂₈ oxynitride with 10% N", "nominal_atomic_percent": {"N": 6.39, "O": 57.53, "Si": 25.98, "Y": 10.1}, "how_its_cells_were_made": "The learned potential PET-MAD-S 1.6 cooled 6 melts of about 99 atoms (starting temperature 3900 to 4400 K) at 86 to 97 K/ps, with its pressure corrected to DFT's, to 45% of their starting temperature, and then to 300 K in a few ps. VASP, in r²SCAN+rVV10 without spin, then relaxed each glass's atoms and volume at 0 K. Springs kept the hot anions from pairing. So fast a quench leaves more disorder than a real glass has, and the composition may really crystallise or unmix.", "cell": "Number 6 of 6. One cell's values scatter about the glass's.", "atoms_in_the_cell": {"N": 6, "O": 56, "Si": 25, "Y": 10}, "structure": {"method": "A learned potential's quench, last relaxed in r²SCAN+rVV10 by our DFT code.", "cubic_cell_side_angstrom": 10.757, "positions_angstrom": {"N": [[5.34, 10.48, 4.38], [2.54, 0.12, 2.31], [6.46, 10.64, 7.13], [3.93, 9.63, 6.64], [9.28, 6.2, 8.12], [4.48, 7.48, 3.46]], "O": [[0.4, 6.86, 0.81], [6.59, 5.96, 4.83], [8.73, 8.44, 1.55], [7.26, 9.67, 10.57], [0.82, 10.42, 7.07], [9.67, 4.61, 0.31], [9.69, 8.77, 9.72], [3.19, 3.03, 6.47], [4.28, 6.87, 6.85], [7.24, 3.77, 1.43], [10.3, 3.59, 7.69], [9.22, 2.34, 1.36], [9.44, 1.73, 9.46], [6.63, 1.86, 10.24], [9.41, 7.36, 4.04], [4.94, 6.65, 9.41], [6.22, 8.32, 5.63], [0.73, 1.67, 0.32], [1.13, 5.25, 9.77], [4.49, 9.79, 0.59], [1.83, 2.34, 8.77], [8.45, 5.78, 2.12], [8.95, 9.98, 6.71], [2.99, 2.75, 3.06], [6.33, 2.4, 3.75], [2.38, 0.76, 4.82], [7.92, 0.77, 4.89], [6.71, 5.98, 7.65], [7.96, 3.9, 8.76], [4.57, 1.76, 8.13], [0.97, 4.62, 4.37], [2.31, 7.92, 5.57], [10.45, 8.08, 6.41], [5.0, 2.43, 1.41], [4.42, 4.53, 8.02], [5.57, 6.75, 1.18], [0.6, 2.08, 3.29], [0.93, 4.42, 1.78], [7.4, 6.14, 10.16], [1.86, 9.06, 0.48], [2.94, 0.6, 10.28], [0.8, 5.69, 6.89], [2.97, 6.83, 1.22], [1.48, 8.03, 2.99], [9.47, 3.83, 3.18], [2.37, 7.94, 8.27], [10.49, 10.14, 4.57], [2.84, 3.19, 0.38], [4.16, 4.83, 2.25], [9.58, 10.71, 0.76], [5.5, 4.36, 10.52], [7.08, 7.85, 3.24], [6.02, 3.31, 6.39], [9.11, 5.13, 5.76], [8.45, 1.87, 7.09], [7.3, 0.21, 2.55]], "Si": [[4.67, 3.07, 7.17], [4.24, 6.45, 2.15], [6.18, 3.03, 0.47], [10.49, 9.72, 6.14], [1.65, 7.74, 1.42], [3.73, 3.34, 1.77], [10.05, 5.1, 7.07], [0.39, 3.75, 3.2], [5.09, 6.02, 7.92], [8.82, 9.34, 0.14], [2.1, 2.0, 10.3], [5.92, 7.32, 4.32], [6.51, 0.83, 3.87], [2.17, 1.38, 3.35], [8.54, 7.25, 2.69], [9.01, 2.75, 8.31], [3.18, 8.13, 6.92], [7.9, 0.44, 6.53], [0.41, 5.23, 0.45], [7.91, 5.53, 8.76], [5.49, 9.86, 5.99], [8.79, 4.14, 1.64], [5.85, 5.94, 10.57], [9.9, 1.48, 0.21], [2.94, 10.28, 0.8]], "Y": [[8.3, 7.3, 6.12], [7.31, 3.92, 4.85], [2.6, 0.88, 7.01], [3.08, 9.44, 4.12], [0.35, 7.52, 8.75], [6.2, 9.25, 1.74], [5.63, 0.25, 9.33], [2.1, 4.33, 7.99], [9.47, 0.57, 3.11], [0.71, 6.75, 4.72]]}}, "density": {"method": "The volume that VASP's r²SCAN+rVV10 gave after the learned potential's quench.", "known_error": "It was 4% from the measured density (root mean square) in 45 oxide glasses and dense films.", "g_per_cm3": 3.43}, "thermal_conductivity": {"method": "Calculated by the harmonic theory of Allen and Feldman, in r²SCAN+rVV10 without spin, by our plane-wave PAW DFT code. That relaxed the cell's atoms again at its volume, to 0.003 eV/Å, and found its force constants by perturbation theory, at 500 eV and Γ. They were interpolated to 4×4×4 wavevectors, with the long-ranged forces of the Born charges. A mode's diffusivity sums its couplings to the others by the heat flux, and we gave that sum's delta function a Gaussian's standard deviation of 1.4 meV, which is four spacings of the lower half of the modes. The modes have Bose–Einstein statistics, and the structure is frozen at every temperature. Anharmonicity, the long free paths of sound waves, any electrons' heat and a film's interfaces are left out.", "known_error": "It usually reads low, and it failed its check on films. For about 55 bulk oxide glasses at room temperature, it gave a median 0.8 of the measured value, and 0.65 to 1.1 for eight in ten. About a quarter of those were measured as diffusivities, which we multiplied by our own heat capacities. For 19 oxide and nitride films the median was 0.8 too, but that range was 0.5 to 1.6, and it predicted the changes between one laboratory's films no better than assuming none. In–Zn and In–Ga–Zn oxides read 0.45 to 0.75, and no oxide of Hf or Zr could be checked. Other temperatures are nearly unchecked, and the cold values can be much lower still, as Si₃N₄'s was at 100 K.", "at_300_k_w_per_m_k": 0.802, "along_x_y_and_z_at_300_k_w_per_m_k": [0.837, 0.897, 0.673], "by_temperature_w_per_m_k": {"100 K": 0.41, "150 K": 0.562, "200 K": 0.668, "250 K": 0.745, "300 K": 0.802, "400 K": 0.882, "500 K": 0.932, "600 K": 0.965}}, "dielectric_response": {"method": "Perturbation theory in r²SCAN+rVV10 by our DFT code, on a shifted 2×2×2 mesh, with the ions' part from the harmonic modes at Γ. One soft mode can dominate that part in a cell.", "known_error": "These weren't themselves checked against measurements. In 356 oxide cells both constants were a median 2% above those of a method in VASP, whose static constant erred by about 25% against measured oxides. That one was 1.6 to 1.8 times too high for five of nine films with much La or Zr, and only 0.4 to 0.6 of the four highest measured constants, those of Nb₂O₅, SrTa₂O₆, LaLuO₃ and a bismuth borate.", "electronic_dielectric_constant": 2.96, "static_dielectric_constant": 8.9, "mean_born_charges_e": {"N": -2.21, "O": -1.88, "Si": 3.26, "Y": 3.68}}, "run_times": ["r²SCAN+rVV10 relaxation, perturbation theory with a field and Allen–Feldman sums in our DFT code (97 atoms): 366 s on 16 vCPUs (AMD EPYC)."]}